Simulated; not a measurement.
{"formula": "V2S3", "space_group": "P-1", "property": "altermagnetism and spin splitting", "method": {"name": "r²SCAN", "program": "dft", "known_error": "Its classing of a given order agreed with a second analysis for all 137 antiferromagnets in our tests, so it is as sure as the calculated order and structure."}, "notes": ["These values belong to the calculated collinear order, which may well not be the real one, and another order would have others.", "The remaining notes are on the crystal's structure and ground state.", "Without a U, r²SCAN can turn an insulating sulfide or selenide with moments into a metal, as r²SCAN did GaV₄S₈ in our tests, though most such metals had no gap in HSE06 either.", "r²SCAN can give a metal moments that are too large, or that the real one lacks, and can choose the wrong order.", "r²SCAN's large moments on V made several metals' volumes over 5% too large in our tests."], "caution": "The crystal's structure or ground state is in some doubt; see the notes after the results.", "structure": {"cell": {"a": 5.995, "b": 6.615, "c": 8.816, "alpha": 99.78, "beta": 90.2, "gamma": 90.03}, "sites": [["V", "2i", 0.2323, 0.1001, 0.0758], ["V", "2i", 0.2357, 0.7471, 0.7454], ["V", "2i", 0.243, 0.4126, 0.4284], ["V", "2i", 0.2609, 0.7556, 0.2484], ["S", "2i", 0.0751, 0.0828, 0.8286], ["S", "2i", 0.0854, 0.4253, 0.1718], ["S", "2i", 0.0875, 0.7512, 0.4972], ["S", "2i", 0.4106, 0.7667, 0.9971], ["S", "2i", 0.4183, 0.0933, 0.3239], ["S", "2i", 0.4216, 0.4228, 0.668]], "relaxed_in": "r²SCAN", "starting_structure": "a calculated one from the Open Quantum Materials Database"}, "values": {"is_altermagnet": false, "largest_spin_moment_within_a_sphere_μB": 1.75}, "ground_state": {"method": "r²SCAN", "program": "dft", "energy_above_hull_meV_per_atom": 18, "magnetic_order": "antiferromagnetic", "kind_of_order_is_decided_in_this_method": false}, "notes_on_the_results": {"notes": ["In the calculated order, spins are parallel out to 2.98 Å, and opposed in all of the V1–V1 pairs at 3.27 Å and in all of the V1–V2 pairs at 3.30 Å. An element's sites are numbered as they come in the structure. The real crystal's pattern can be another.", "It isn't an altermagnet, since a translation takes one spin's atoms to the other's, which makes the two spins' bands the same at every k-point. None of the orders that were searched is one.", "The remaining notes are on the crystal's structure and ground state.", "The crystal's relaxation began in space group R-3 with 10 atoms in the primitive cell, and didn't keep that symmetry.", "The magnetic order is undecided, since the states that were compared may fill their orbitals differently.", "Against the structure on which the magnetic orders were first compared, the lowest one's relaxation strains the crystal by up to 3.4% and shifts atoms by up to 0.17 Å."]}}